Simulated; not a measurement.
{"material": "CuPd(110) on Mo-ended MoC(0001) (tungsten carbide structure)", "family": "metal films on conducting carbides and nitrides", "design": {"metal": "CuPd(110)", "substrate": "MoC(0001):Mo"}, "interface": "CuPd(110) on Mo-ended MoC(0001) (tungsten carbide structure)", "metal_structure": "caesium chloride", "model": "A clean film on a clean face, at 0 K. It is strained to a common cell with at least six of its atoms to a layer, and never to a smaller one or a multiple of that, even where the two lattices match, so it usually meets the face at many different sites. The work of adhesion is the work to part them, or twice the metal's surface energy if that is less. The contact angle follows from it by the Young–Dupré equation.", "method": "r²SCAN+rVV10 with PAW at 450 eV, in the DFT code. The learned potential PET-MAD searched for the face's reconstruction and the film's placing, and DFT relaxed the lowest that it found, with the ceramic's lower half held and the film's outer layers rigid. There is no dipole correction. Each material's crystal and surface energy, and an insulator's band edges, were calculated once beforehand, and aren't among this design's timed runs.", "check_against_measurements": {"summary": "The work of adhesion was compared with published wetting, mostly read at second hand (Samsonov 1980, Xiao 1996, Nicholas 1998, Frage 2002, and others). Nearly all is of liquid drops, whose works were divided by 0.78, the median ratio of the liquids' measured tensions to the calculated surface energies. Only six pairs on these crystals were scored, too few for a verdict. Changes between Ag, Cu, Co and Ni on TiN were 0.89 J/m² off, against 1.68 for predicting none. The one change of substrate was 2.7 J/m² off, against a single doubtful angle for Co on ZrN, so the least change is supported only for a change of metal. On TiN and TiC, Ag, Cu, Co and Sn came out 0.5 to 1.2 J/m² too high. Pairs that reacted in the laboratory or were disputed were left out, though some are allowed here, such as Co on TiC. The angle was not scored, and the height is unchecked. Those six are all on the rock salt structure. Two that were found later, Cu on Mo₂C and Ag on Ti₂SnC, were missed by 0.1 and 0.2 J/m². The second was calculated to wet fully, so its value is just twice silver's surface energy. The other structures are unchecked, as are films of Sb, Bi and compounds.", "properties": {"work of adhesion": {"bar": "missed, with an error in a change of 1.30 J/m² where at most 0.45 was allowed, on 4 independent changes where 8 were needed", "least_change_taken_as_resolved": "1.5 J/m²"}}}, "warnings": ["This face's ending names its highest atoms, or an ionic crystal's highest cation, which needn't make up its whole outer plane.", "The film is perfectly ordered, and none of its elements is let gather at a face. Its contact angle is only formal."], "work_of_adhesion_J_per_m2": 3.9, "work_to_part_J_per_m2": 4.23, "work_to_part_before_sides_relax_J_per_m2": 4.47, "work_to_part_by_PET_MAD_J_per_m2": 3.82, "given_back_as_sides_relax_J_per_m2": {"film": 0.17, "ceramic": 0.07}, "contact_angle_degrees": 0, "metal_surface_energy_J_per_m2": 1.95, "ceramic_surface_energy_mean_of_both_faces_J_per_m2": 5.04, "first_layer_above_highest_ceramic_atom_angstrom": 2.24, "first_layer_to_nearest_ceramic_atom": {"Cu–Mo": {"least_angstrom": 2.5, "mean_angstrom": 2.61, "film_atoms": 6, "film_atoms_near_the_least": 6, "near_means_within_angstrom": 0.35}, "Cu–C": {"least_angstrom": 3.59, "mean_angstrom": 3.73, "film_atoms": 6, "film_atoms_near_the_least": 5, "near_means_within_angstrom": 0.35}, "Pd–Mo": {"least_angstrom": 2.51, "mean_angstrom": 2.59, "film_atoms": 6, "film_atoms_near_the_least": 6, "near_means_within_angstrom": 0.35}, "Pd–C": {"least_angstrom": 3.52, "mean_angstrom": 3.72, "film_atoms": 6, "film_atoms_near_the_least": 5, "near_means_within_angstrom": 0.35}}, "in_the_top_angstrom_of_a_cell_of_the_bare_face": "1 Mo", "area_angstrom2": 73.1, "film_principal_strains": [-0.0, -0.0202], "angle_as_laid_between_film_shortest_in_plane_bond_and_face_shortest_repeat_degrees": 19.1, "k_mesh": [5, 2, 1], "crystals": ["MoC is indexed in P-6m2, with a = 2.906 Å, c = 2.815 Å, as DFT relaxed it. It started from the Materials Project's entry mp-2305, which PET-MAD relaxed first.", "CuPd is indexed in Pm-3m, with a = 2.966 Å, as DFT relaxed it. It started from the Crystallography Open Database's entry 9008813, which PET-MAD relaxed first."], "structure_relaxed_by_PET_MAD": {"cell_angstrom": [[4.359, 2.517, 0.0], [-7.265, 12.583, 0.0], [0.0, 0.0, 26.392]], "elements": ["Mo", "Mo", "Mo", "Mo", "Mo", "Mo", "Mo", "Mo", "Mo", "Mo", "C", "C", "C", "C", "C", "C", "C", "C", "C", "C", "Mo", "Mo", "Mo", "Mo", "Mo", "Mo", "Mo", "Mo", "Mo", "Mo", "C", "C", "C", "C", "C", "C", "C", "C", "C", "C", "Mo", "Mo", "Mo", "Mo", "Mo", "Mo", "Mo", "Mo", "Mo", "Mo", "C", "C", "C", "C", "C", "C", "C", "C", "C", "C", "Pd", "Pd", "Pd", "Pd", "Pd", "Pd", "Cu", "Cu", "Cu", "Cu", "Cu", "Cu", "Pd", "Pd", "Pd", "Pd", "Pd", "Pd", "Cu", "Cu", "Cu", "Cu", "Cu", "Cu", "Pd", "Pd", "Pd", "Pd", "Pd", "Pd", "Cu", "Cu", "Cu", "Cu", "Cu", "Cu", "Pd", "Pd", "Pd", "Pd", "Pd", "Pd", "Cu", "Cu", "Cu", "Cu", "Cu", "Cu"], "positions_angstrom": [[-5.812, 10.144, 12.198], [-4.396, 12.557, 12.198], [-4.328, 7.59, 12.194], [-2.819, 10.049, 12.199], [-2.961, 5.001, 12.193], [-1.414, 7.511, 12.245], [-1.451, 2.458, 12.199], [-0.066, 5.073, 12.216], [-7.248, 12.567, 12.233], [1.451, 2.568, 12.191], [-1.431, 10.928, 10.849], [-4.323, 10.894, 10.86], [-0.007, 8.401, 10.851], [-2.881, 8.39, 10.845], [1.444, 5.852, 10.856], [-1.48, 5.87, 10.836], [2.917, 3.336, 10.831], [-0.015, 3.351, 10.853], [-2.918, 13.416, 10.844], [1.452, 0.847, 10.853], [-5.807, 10.069, 9.417], [-4.356, 12.584, 9.416], [-4.354, 7.554, 9.416], [-2.897, 10.069, 9.416], [-2.911, 5.031, 9.415], [-1.454, 7.552, 9.423], [-1.456, 2.514, 9.414], [-0.007, 5.03, 9.422], [0.001, -0.002, 9.422], [1.45, 2.514, 9.414], [-1.453, 10.905, 8.069], [-4.359, 10.905, 8.069], [-0.0, 8.389, 8.069], [-2.906, 8.389, 8.069], [1.453, 5.872, 8.069], [-1.453, 5.872, 8.069], [2.906, 3.356, 8.069], [-0.0, 3.356, 8.069], [-2.906, 13.422, 8.069], [1.453, 0.839, 8.069], [-5.812, 10.068, 6.581], [-4.359, 12.584, 6.581], [-4.359, 7.551, 6.581], [-2.906, 10.068, 6.581], [-2.906, 5.034, 6.581], [-1.453, 7.551, 6.581], [-1.453, 2.518, 6.581], [0.0, 5.034, 6.581], [0.0, 0.001, 6.581], [1.453, 2.518, 6.581], [-1.452, 10.907, 5.5], [-4.358, 10.907, 5.5], [0.001, 8.39, 5.5], [-2.905, 8.39, 5.5], [1.454, 5.873, 5.5], [-1.452, 5.873, 5.5], [2.907, 3.357, 5.5], [0.001, 3.357, 5.5], [-2.905, 13.423, 5.5], [1.454, 0.84, 5.5], [-1.934, 16.691, 14.538], [-6.484, 28.352, 14.549], [-4.416, 18.387, 14.6], [-5.768, 23.305, 14.454], [-2.63, 21.772, 14.532], [-8.417, 24.078, 14.47], [-2.089, 19.276, 14.458], [0.134, 18.243, 14.412], [-4.959, 20.899, 14.473], [-6.439, 25.773, 14.507], [-3.398, 24.131, 14.482], [-8.609, 26.829, 14.478], [-0.987, 18.815, 16.682], [-2.754, 14.998, 16.641], [-3.632, 20.086, 16.65], [-4.76, 25.02, 16.633], [-6.36, 21.331, 16.651], [-7.38, 26.364, 16.727], [-3.161, 17.547, 16.666], [-0.582, 16.287, 16.684], [-1.457, 21.345, 16.732], [-6.966, 23.823, 16.665], [-4.177, 22.564, 16.543], [-5.16, 27.564, 16.64], [-1.894, 16.895, 18.794], [-6.496, 28.22, 18.794], [-4.558, 18.153, 18.794], [-5.527, 23.187, 18.794], [-2.863, 21.928, 18.794], [-8.191, 24.445, 18.794], [-2.379, 19.412, 18.794], [0.285, 18.153, 18.794], [-5.042, 20.67, 18.794], [-6.011, 25.703, 18.794], [-3.347, 24.445, 18.794], [-8.675, 26.961, 18.794], [-1.047, 18.782, 20.892], [-2.742, 15.007, 20.892], [-3.711, 20.041, 20.892], [-4.679, 25.074, 20.892], [-6.374, 21.299, 20.892], [-7.343, 26.332, 20.892], [-3.226, 17.524, 20.892], [-0.562, 16.266, 20.892], [-1.531, 21.299, 20.892], [-6.859, 23.816, 20.892], [-4.195, 22.557, 20.892], [-5.164, 27.591, 20.892]]}, "structure_relaxed_by_DFT": {"cell_angstrom": [[4.359, 2.517, 0.0], [-7.265, 12.583, 0.0], [0.0, 0.0, 26.392]], "elements": ["Mo", "Mo", "Mo", "Mo", "Mo", "Mo", "Mo", "Mo", "Mo", "Mo", "C", "C", "C", "C", "C", "C", "C", "C", "C", "C", "Mo", "Mo", "Mo", "Mo", "Mo", "Mo", "Mo", "Mo", "Mo", "Mo", "C", "C", "C", "C", "C", "C", "C", "C", "C", "C", "Mo", "Mo", "Mo", "Mo", "Mo", "Mo", "Mo", "Mo", "Mo", "Mo", "C", "C", "C", "C", "C", "C", "C", "C", "C", "C", "Pd", "Pd", "Pd", "Pd", "Pd", "Pd", "Cu", "Cu", "Cu", "Cu", "Cu", "Cu", "Pd", "Pd", "Pd", "Pd", "Pd", "Pd", "Cu", "Cu", "Cu", "Cu", "Cu", "Cu", "Pd", "Pd", "Pd", "Pd", "Pd", "Pd", "Cu", "Cu", "Cu", "Cu", "Cu", "Cu", "Pd", "Pd", "Pd", "Pd", "Pd", "Pd", "Cu", "Cu", "Cu", "Cu", "Cu", "Cu"], "positions_angstrom": [[-5.79, 10.153, 12.225], [-4.411, 12.532, 12.236], [-4.34, 7.569, 12.219], [-2.83, 10.063, 12.216], [-2.96, 5.031, 12.223], [-1.424, 7.516, 12.242], [-1.462, 2.435, 12.236], [-0.098, 5.053, 12.246], [-7.263, 12.57, 12.241], [1.454, 2.581, 12.218], [-1.424, 10.933, 10.881], [-4.323, 10.897, 10.873], [-0.007, 8.402, 10.875], [-2.883, 8.392, 10.882], [1.43, 5.852, 10.914], [-1.488, 5.869, 10.863], [2.908, 3.332, 10.852], [-0.028, 3.346, 10.89], [-2.922, 13.411, 10.887], [1.449, 0.851, 10.894], [-5.806, 10.07, 9.429], [-4.356, 12.584, 9.432], [-4.352, 7.555, 9.428], [-2.894, 10.069, 9.428], [-2.914, 5.028, 9.429], [-1.453, 7.55, 9.429], [-1.461, 2.512, 9.431], [-0.01, 5.028, 9.435], [0.0, -0.004, 9.432], [1.447, 2.513, 9.428], [-1.453, 10.905, 8.069], [-4.359, 10.905, 8.069], [0.0, 8.389, 8.069], [-2.906, 8.389, 8.069], [1.453, 5.872, 8.069], [-1.453, 5.872, 8.069], [2.906, 3.356, 8.069], [0.0, 3.356, 8.069], [-2.906, 13.422, 8.069], [1.453, 0.839, 8.069], [-5.812, 10.068, 6.581], [-4.359, 12.584, 6.581], [-4.359, 7.551, 6.581], [-2.906, 10.068, 6.581], [-2.906, 5.034, 6.581], [-1.453, 7.551, 6.581], [-1.453, 2.518, 6.581], [0.0, 5.034, 6.581], [0.0, 0.001, 6.581], [1.453, 2.518, 6.581], [-1.452, 10.907, 5.5], [-4.358, 10.907, 5.5], [0.001, 8.39, 5.5], [-2.905, 8.39, 5.5], [1.454, 5.873, 5.5], [-1.452, 5.873, 5.5], [2.907, 3.357, 5.5], [0.001, 3.357, 5.5], [-2.905, 13.423, 5.5], [1.454, 0.84, 5.5], [-1.931, 16.69, 14.517], [-6.498, 28.269, 14.557], [-4.33, 18.396, 14.595], [-5.82, 23.292, 14.424], [-2.532, 21.757, 14.519], [-8.626, 23.881, 14.385], [-2.016, 19.293, 14.458], [0.155, 18.207, 14.432], [-4.878, 20.919, 14.476], [-6.701, 25.643, 14.468], [-3.393, 24.046, 14.488], [-8.699, 26.832, 14.513], [-0.954, 18.853, 16.671], [-2.741, 14.997, 16.638], [-3.579, 20.103, 16.636], [-4.802, 24.977, 16.624], [-6.334, 21.373, 16.622], [-7.326, 26.432, 16.719], [-3.114, 17.557, 16.662], [-0.581, 16.327, 16.668], [-1.413, 21.39, 16.719], [-7.045, 23.852, 16.597], [-4.132, 22.563, 16.524], [-5.072, 27.564, 16.622], [-1.879, 16.902, 18.766], [-6.48, 28.227, 18.766], [-4.543, 18.16, 18.766], [-5.511, 23.193, 18.766], [-2.847, 21.935, 18.766], [-8.175, 24.452, 18.766], [-2.363, 19.418, 18.766], [0.301, 18.16, 18.766], [-5.027, 20.677, 18.766], [-5.996, 25.71, 18.766], [-3.332, 24.452, 18.766], [-8.659, 26.968, 18.766], [-1.031, 18.789, 20.863], [-2.726, 15.014, 20.863], [-3.695, 20.048, 20.863], [-4.664, 25.081, 20.863], [-6.359, 21.306, 20.863], [-7.328, 26.339, 20.863], [-3.211, 17.531, 20.863], [-0.547, 16.273, 20.863], [-1.516, 21.306, 20.863], [-6.843, 23.822, 20.863], [-4.179, 22.564, 20.863], [-5.148, 27.597, 20.863]]}, "work_of_adhesion_is_capped": "The calculated work to part is larger than the metal's own work of cohesion, so the work of adhesion is the latter. The work to part is the interface's, and a margin of under about 0.1 J/m² doesn't settle which would break first.", "run_times": ["search of a film's placings with PET-MAD (108 atoms): 69 s on 16 vCPUs (AMD EPYC).", "r²SCAN+rVV10 relaxation of a slab, 5 runs (48 to 108 atoms): 49 to 327 s each on 16 vCPUs (AMD EPYC, Intel Xeon)."]}